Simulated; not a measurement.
{"formula": "Y2Cu2SnGe", "space_group": "P3m1", "property": "electric field gradients and quadrupole couplings", "method": {"name": "r²SCAN", "program": "dft", "known_error": "In our tests on 74 crystals, 83 quadrupole couplings of various elements lay typically 10% from the measured ones, and within 25% four times in five, though small ones can be far off."}, "notes": ["The gradients are for atoms at rest. Vzz is the tensor's principal value of largest size. A coupling is the size of eQVzz/h, for the isotope's tabulated quadrupole moment Q (Stone, IAEA, INDC(NDS)-0833, 2021). A site's number counts its element's sites in the structure's order.", "Spin–orbit coupling is left out, which can move the gradients at and beside Sn. In our tests it moved some heavy elements' by next to nothing, and Bi's in Bi₂Se₃ by over half."], "caution": "Some of these results are doubtful; see the notes after them.", "values": {"sites": {"Y1": {"Vzz_1e21_V_per_m2": -0.98, "asymmetry": 0.0}, "Y2": {"Vzz_1e21_V_per_m2": -1.16, "asymmetry": 0.0}, "Cu1": {"Vzz_1e21_V_per_m2": 1.14, "asymmetry": 0.0, "Vzz_axis": "along c", "isotope": "63Cu", "quadrupole_coupling_size_MHz": 6.09, "highest_NQR_line_MHz": 3.04}, "Cu2": {"Vzz_1e21_V_per_m2": 2.35, "asymmetry": 0.0, "Vzz_axis": "along c", "isotope": "63Cu", "quadrupole_coupling_size_MHz": 12.5, "highest_NQR_line_MHz": 6.24}, "Sn": {"Vzz_1e21_V_per_m2": 8.38, "asymmetry": 0.0}, "Ge": {"Vzz_1e21_V_per_m2": 3.81, "asymmetry": 0.0, "isotope": "73Ge", "quadrupole_coupling_size_MHz": 18.1, "highest_NQR_line_MHz": 3.01}}}, "structure": {"cell": {"a": 4.383, "c": 7.27}, "sites": [["Y", "1a", 0, 0, 0], ["Y", "1a", 0, 0, 0.4823], ["Cu", "1b", "1/3", "2/3", 0.1949], ["Cu", "1c", "2/3", "1/3", 0.6734], ["Sn", "1b", "1/3", "2/3", 0.762], ["Ge", "1c", "2/3", "1/3", 0.268]], "relaxed_in": "r²SCAN", "starting_structure": "a calculated one from the Open Quantum Materials Database"}, "ground_state": {"method": "r²SCAN", "program": "dft", "energy_above_hull_meV_per_atom": 34, "magnetic_order": "none"}, "notes_on_the_results": {"notes": ["By Löwdin's projections, Cu1's d orbitals hold 9.71 electrons, and dxy + dx²−y² − (dxz + dyz)/2 − dz² is −0.06, with z along the axis of Vzz; Cu2's d orbitals hold 9.72 electrons, and dxy + dx²−y² − (dxz + dyz)/2 − dz² is −0.04, with z along the axis of Vzz. These counts move charge from anions to cations, so they compare only between sites with like neighbours, and to about 0.03 electron. A positive imbalance makes Vzz more positive, but uneven p orbitals, which aren't counted, often outweigh it.", "At Y1, Y2, Sn and Ge, a coarser mesh of k-points may change the gradient by up to a quarter, or by 0.04 × 10²¹ V/m² where it is small."]}, "run_times": {"this_property": ["r²SCAN single point with electric field gradients (6 atoms, 3,600 k-points): 27 s on 16 vCPUs (AMD EPYC).", "r²SCAN single point with electric field gradients (6 atoms, 1,944 k-points): 51 s on 4 vCPUs (AMD EPYC).", "r²SCAN single point (6 atoms, 847 k-points): 35 s on 4 vCPUs (AMD EPYC).", "Together these used 13 vCPU-minutes."]}}